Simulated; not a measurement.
{"material": "amorphous Ga₆₁In₁₅Zn₁₃Si₁₁ oxide", "family": "amorphous oxide semiconductors", "design": {"base": "Ga", "second": "In", "second_percent": 15, "third": "Zn", "third_percent": 13, "fourth": "Si", "fourth_percent": 11}, "nominal_atomic_percent": {"Ga": 24.5, "In": 6.02, "O": 59.84, "Si": 4.42, "Zn": 5.22}, "method": "One cell of this glass, which learned potentials quenched from the melt and DFT then relaxed. One cell's values scatter about the glass's. Springs kept the hot anions from pairing. So fast a quench leaves more disorder than a real glass has, and the composition may really crystallise or unmix. VASP then calculated the cells in r²SCAN+rVV10 at one k-point, without spin. A learned potential proposes how the ions follow a strain or a field, and directions in which it slides are pinned. That can leave one cell's modulus a fifth too high. The moduli are Voigt's averages, an upper bound. Neighbours are counted within 1.32 times the cation's usual distance to its three nearest anions, and their means are over the cations. The mean bond length averages each kind of bond's median. The formation energy is from the elements' crystals and molecules, with no correction. The electrons' responses are plain r²SCAN's. The spectrum is of independent electrons on a finer mesh, with the empty bands raised by HSE06's shift. Tauc's line is fitted where α is 30,000 to 200,000 per cm, and no gap is given where it ends well below the cells' lowest transitions. The index is at 633 nm, from ε∞ in a finite field, with that spectrum's dispersion.", "check_against_measurements": {"summary": "Against measurements on dense films and bulk glasses of oxides and oxynitrides, this method's mean error, and its root-mean-square error in a change, were: density 1% low and 5% (45 cases); Young's modulus 18% low and 21% (29 cases); index 1% high and 3% (34 cases); dielectric constant κ 3% low and 37% (76 cases); Tauc gap 13% low and 23% (31 cases, and 1 with no value). Over amorphous materials of all sorts, they were 1% high and 2% for 50 bond lengths, and 1% high and 13% for 53 coordination numbers. No formation energy or thermal conductivity was compared.", "properties": {"density": {"bar": "met", "least_change_taken_as_resolved": "12%"}, "Young's modulus": {"bar": "missed, with an error in a change of 21% (23% among films), against a bar of 11% and 64% for predicting no change", "least_change_taken_as_resolved": "26%"}, "refractive index": {"bar": "missed, with an error in a change of 4.1% among films, against a bar of 3.5% and 19% for predicting no change", "least_change_taken_as_resolved": "7%"}, "dielectric constant κ": {"bar": "missed, with an error in a change of 37% (45% among films), against a bar of 15% and 90% for predicting no change", "least_change_taken_as_resolved": "57%"}, "mean bond length": {"bar": "missed, with an error in a change of 2.7% among films, against a bar of 2% and 22% for predicting no change", "least_change_taken_as_resolved": "4%"}, "mean coordination number": {"bar": "missed, with an error in a change of 13% (15% among films), against a bar of 10% and 69% for predicting no change", "least_change_taken_as_resolved": "17%"}}}, "atoms_in_the_cell": {"Ga": 24, "In": 6, "O": 59, "Si": 4, "Zn": 6}, "density_g_per_cm3": 5.314, "youngs_modulus_gpa": 93.171, "mean_coordination": 4.575, "mean_bond_length_angstrom": 1.916, "formation_energy_ev_per_atom": -2.035, "bulk_modulus_gpa": 92.459, "shear_modulus_gpa": 34.973, "failures": [], "structure_from_the_learned_potential": {"cubic_cell_side_angstrom": 10.629, "positions_angstrom": {"Ga": [[9.914, 4.892, 8.682], [7.192, 8.234, 5.022], [2.391, 8.963, 10.169], [9.22, 9.405, 2.88], [10.217, 7.957, 5.459], [6.488, 5.406, 5.262], [4.34, 7.902, 7.817], [4.367, 4.034, 2.998], [5.474, 2.632, 5.602], [0.707, 0.065, 7.649], [6.521, 0.494, 3.899], [8.401, 6.152, 2.779], [0.423, 0.281, 0.351], [9.277, 8.082, 0.361], [3.637, 10.441, 5.817], [0.656, 0.393, 4.481], [4.653, 5.116, 9.274], [3.737, 1.641, 7.842], [1.775, 3.135, 9.629], [5.778, 10.027, 8.966], [0.022, 2.723, 6.762], [7.308, 3.682, 8.065], [6.701, 10.073, 1.302], [1.398, 4.95, 4.201]], "In": [[9.047, 2.841, 3.621], [4.649, 2.11, 0.332], [7.239, 4.092, 0.456], [3.388, 10.283, 2.576], [1.669, 2.601, 2.319], [7.595, 6.967, 8.148]], "O": [[0.485, 4.665, 10.015], [7.206, 2.156, 4.162], [9.418, 7.978, 9.164], [7.185, 10.022, 5.259], [3.133, 4.462, 10.132], [5.047, 7.895, 1.411], [0.929, 2.156, 0.374], [10.305, 9.437, 4.346], [0.964, 4.591, 2.439], [5.783, 7.071, 4.964], [6.175, 8.449, 7.975], [6.817, 5.272, 7.081], [3.204, 1.855, 9.534], [6.907, 5.978, 1.603], [3.257, 8.194, 3.23], [5.826, 0.326, 10.586], [7.72, 0.144, 8.558], [5.826, 3.709, 9.436], [0.035, 0.985, 6.071], [9.224, 0.556, 0.052], [4.154, 3.124, 6.884], [8.137, 7.94, 3.397], [8.744, 3.982, 1.895], [10.6, 6.42, 4.571], [3.759, 8.652, 6.234], [8.247, 5.325, 9.392], [7.946, 0.033, 2.52], [2.412, 10.609, 4.378], [3.907, 5.737, 2.482], [4.009, 9.017, 9.274], [10.224, 9.262, 1.352], [3.51, 1.679, 1.998], [2.794, 3.507, 3.863], [9.245, 3.91, 7.267], [4.906, 0.964, 4.982], [8.484, 7.558, 6.199], [1.5, 7.518, 9.167], [9.541, 6.588, 1.367], [5.466, 10.213, 2.668], [2.609, 7.387, 0.777], [0.318, 8.797, 7.037], [8.129, 2.68, 9.52], [7.334, 8.417, 0.473], [0.955, 10.027, 9.361], [6.896, 2.453, 6.773], [3.95, 6.093, 7.891], [2.456, 0.529, 7.091], [8.084, 5.134, 4.32], [0.034, 1.452, 3.108], [2.103, 10.123, 0.963], [5.538, 3.453, 1.614], [10.478, 6.282, 7.569], [5.101, 0.406, 7.581], [10.122, 1.444, 8.355], [2.53, 5.808, 5.377], [5.331, 4.177, 4.598], [5.815, 6.478, 9.921], [0.004, 3.652, 5.019], [1.441, 3.457, 7.764]], "Si": [[3.658, 7.223, 2.005], [0.175, 7.716, 8.28], [8.773, 1.186, 9.287], [6.252, 7.136, 0.693]], "Zn": [[7.059, 0.532, 6.789], [1.971, 5.974, 10.318], [9.521, 5.248, 5.725], [3.72, 7.232, 4.888], [2.938, 4.619, 6.78], [10.303, 4.814, 1.117]]}}, "structure_relaxed_by_dft": {"cubic_cell_side_angstrom": 10.599, "positions_angstrom": {"Ga": [[9.893, 4.873, 8.659], [7.173, 8.204, 5.012], [2.385, 8.939, 10.152], [9.204, 9.382, 2.866], [10.195, 7.921, 5.427], [6.463, 5.387, 5.259], [4.325, 7.877, 7.791], [4.335, 4.003, 2.991], [5.474, 2.619, 5.575], [0.688, 0.06, 7.634], [6.503, 0.49, 3.877], [8.402, 6.124, 2.778], [0.41, 0.266, 0.371], [9.268, 8.058, 0.35], [3.621, 10.415, 5.803], [0.641, 0.4, 4.469], [4.646, 5.093, 9.233], [3.719, 1.644, 7.819], [1.762, 3.104, 9.61], [5.757, 10.002, 8.934], [0.021, 2.709, 6.739], [7.29, 3.66, 8.054], [6.751, 10.11, 1.255], [1.383, 4.94, 4.176]], "In": [[8.994, 2.849, 3.647], [4.648, 2.149, 0.312], [7.228, 4.096, 0.469], [3.415, 10.297, 2.57], [1.651, 2.585, 2.33], [7.571, 6.945, 8.142]], "O": [[0.504, 4.638, 9.983], [7.146, 2.175, 4.157], [9.403, 7.94, 9.119], [7.182, 9.995, 5.238], [3.147, 4.419, 10.132], [5.005, 7.864, 1.385], [0.89, 2.138, 0.387], [10.282, 9.407, 4.335], [0.999, 4.587, 2.395], [5.751, 7.052, 4.959], [6.165, 8.424, 7.929], [6.782, 5.258, 7.087], [3.18, 1.811, 9.524], [6.895, 5.975, 1.601], [3.254, 8.203, 3.231], [5.83, 0.38, 10.531], [7.698, 0.134, 8.529], [5.809, 3.675, 9.412], [10.574, 0.97, 6.056], [9.152, 0.496, 0.07], [4.171, 3.135, 6.884], [8.111, 7.92, 3.378], [8.719, 3.98, 1.918], [10.545, 6.391, 4.495], [3.721, 8.626, 6.218], [8.236, 5.311, 9.387], [7.961, 0.082, 2.529], [2.401, 0.017, 4.353], [3.86, 5.719, 2.491], [4.013, 8.996, 9.259], [10.242, 9.221, 1.356], [3.524, 1.741, 1.999], [2.76, 3.486, 3.895], [9.206, 3.885, 7.253], [4.877, 0.957, 4.931], [8.468, 7.5, 6.182], [1.522, 7.473, 9.121], [9.532, 6.559, 1.348], [5.481, 10.187, 2.611], [2.557, 7.375, 0.796], [0.334, 8.764, 7.001], [8.113, 2.668, 9.532], [7.32, 8.409, 0.456], [0.934, 9.969, 9.347], [6.899, 2.438, 6.752], [3.927, 6.068, 7.86], [2.419, 0.549, 7.06], [8.063, 5.094, 4.323], [0.0, 1.456, 3.096], [2.126, 10.131, 0.969], [5.553, 3.458, 1.624], [10.464, 6.245, 7.52], [5.073, 0.396, 7.527], [10.103, 1.441, 8.372], [2.482, 5.817, 5.373], [5.292, 4.175, 4.592], [5.819, 6.457, 9.879], [10.591, 3.643, 5.004], [1.449, 3.435, 7.735]], "Si": [[3.624, 7.211, 2.011], [0.194, 7.681, 8.24], [8.74, 1.17, 9.28], [6.237, 7.131, 0.688]], "Zn": [[7.056, 0.523, 6.761], [1.982, 5.942, 10.3], [9.486, 5.25, 5.73], [3.695, 7.209, 4.872], [2.92, 4.6, 6.743], [10.274, 4.773, 1.103]]}}, "run_times": ["melt and quench on the learned potential PET-MAD-S 1.6, 6 runs (97 to 100 atoms): 4,622 to 6,123 s each on 4 vCPUs (Intel Xeon).", "r²SCAN+rVV10 relaxation in VASP, 6 runs (97 to 100 atoms): 640 to 5,437 s each on 16 vCPUs (AMD EPYC, Intel Xeon).", "r²SCAN response to a field in VASP, 4 runs (97 to 100 atoms): 1,089 to 3,133 s each on 16 vCPUs (AMD EPYC, Intel Xeon).", "r²SCAN+rVV10 force constants in VASP, 4 runs (97 to 100 atoms): 1,459 to 1,873 s each on 16 vCPUs (Intel Xeon).", "r²SCAN+rVV10 elastic constants in VASP, 6 runs (97 to 100 atoms): 1,995 to 3,539 s each on 16 vCPUs (AMD EPYC).", "HSE06 levels in VASP, 4 runs (97 to 100 atoms): 216 to 340 s each on 16 vCPUs (Intel Xeon).", "r²SCAN optical spectrum in VASP, 4 runs (97 to 100 atoms): 1,115 to 1,347 s each on 16 vCPUs (Intel Xeon)."]}